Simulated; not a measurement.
{"formula": "Ca6Al7O16", "space_group": "I-43d", "property": "a calculation that gave no result", "of": {"calculation": "a core-hole calculation", "settings": {"element": "O", "functional": "hse06"}}, "method": {"name": "a core-hole calculation in HSE06, for the crystal as relaxed in r²SCAN", "program": "dft"}, "structure": {"cell": {"a": 11.996}, "sites": [["Ca", "24d", 0.1119, 0, 0.25], ["Al", "12a", 0.375, 0, 0.25], ["Al", "16c", 0.233, 0.233, 0.233], ["O", "16c", 0.0661, 0.0661, 0.0661], ["O", "48e", 0.0353, 0.0558, 0.65]], "relaxed_in": "r²SCAN", "starting_structure": "a calculated one from the Materials Project"}, "ground_state": {"method": "r²SCAN", "program": "dft", "energy_above_hull_meV_per_atom": 0, "magnetic_order": "none"}, "notes_on_the_results": {"notes": ["The electrons did not reach self-consistency.", "The remaining notes are on the crystal's structure and ground state.", "The ground state's Fermi level lies about 0.9 eV above a gap of about 4.0 eV, with 2 electrons between them for every 58 atoms."]}, "run_times": {"this_calculation": ["HSE06 single point (58 atoms, 3×3×3 k-mesh): 2.1 min on 16 vCPUs (AMD EPYC).", "HSE06 ΔSCF core-level binding energy from a ground state and a spin-polarised core-hole run (58 atoms, 3×3×3 k-mesh): 15 min on 32 vCPUs (AMD EPYC).", "HSE06 ΔSCF core-level binding energy from a ground state and a spin-polarised core-hole run, with its SCF unconverged (58 atoms, 3×3×3 k-mesh): 19 min on 32 vCPUs (Intel Xeon).", "Together these used 19 vCPU-hours."]}}